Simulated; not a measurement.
{"material": "amorphous SiO₂/largely crystalline HfO₂ with an oxide layer of 50% Ge and 50% Nb", "family": "dipole layers between amorphous silica and largely crystalline hafnia", "design": {"dopant": "Nb", "codopant": "Ge", "share": 50}, "added_cations_1e14_per_cm2": {"Ge": 3.63, "Nb": 3.63}, "method": "Learned potentials made this structure. NEP89 quenched the two films, and PET-MAD relaxed them, and then, with every mass set to 25 u, melted the middle of the stack at 5000 K, held it at 3200 K for 4.5 ps, cooled it to 1400 K in 9 ps and then to 100 K, and relaxed it. r²SCAN at 500 eV (PAW, Γ point, dipole correction) then relaxed it for up to 12 steps, towards 0.12 eV/Å. Atoms tagged 0 stayed where the potentials put them, and those tagged 2 moved as one body. The undoped stacks' and crystalline oxides' values were calculated beforehand in the DFT code, with the same PAW files. A threshold shift is the vacuum step of a blank, which is the same stack with a layer of HfO₂, less this stack's.", "check_against_measurements": "This method missed its check: for six elements, differences between mean shifts were 0.32 V off, where 0.25 was allowed and predicting no change gives 0.44. That supports a large change's direction, and not its size. The other quantities are unchecked. No measured shift was compared for Ge. No measured shift was compared for Nb.", "limits": "There is no silicon channel, gate metal or fixed charge, and the layer was put at the interface by hand. The potentials have no explicit long-range electrostatics. PET-MAD's energies favour large dipoles more than r²SCAN's do, so it probably exaggerates differences between layers. The slab's free faces can set its gap. The melt's height is fixed by an assumed volume for each oxide, which the added thickness mostly repeats.", "note": "This is one small glass. Its step scatters from glass to glass by 0.6 to 1.2 V, depending on the layer, so only the mean of many is a prediction. A state's shares are as the DFT code divides it among the atoms, and another division would give other shares.", "zero_of_the_shifts": "The blank only adds HfO₂ to HfO₂, which should shift nothing, yet its vacuum step lies 0.26 ± 0.05 V from that of the stack with no layer, for an unknown cause. So the zero of these shifts is unsure by about that much, and those from the blank were mostly more negative than the measured ones. This layer's mean shift is negative from the blank and positive from the stack with no layer, so the calculation doesn't show which way it moves a threshold.", "threshold_shift_of_all_cells_V": {"mean": -0.135, "standard_error": 0.064, "cells": 125, "mean_from_the_stack_with_no_layer": 0.124}, "r2SCAN": {"vacuum_step_hafnia_less_silica_eV": -1.735, "slab_gap_eV": 3.062, "highest_filled_state_shares": {"O": 0.95, "Si": 0.0, "Hf": 0.04, "Ge": 0.0, "Nb": 0.01}, "lowest_empty_state_shares": {"O": 0.32, "Si": 0.0, "Hf": 0.06, "Ge": 0.01, "Nb": 0.61}, "threshold_shift_V": 0.09, "largest_force_left_eV_per_angstrom": 0.117, "dopants": {"Ge": {"effective_coordination_number": 3.89, "oxygen_bond_angstrom": 1.757, "share_of_its_oxygens_on_Si": 0.13, "share_of_its_oxygens_on_Hf": 0.73}, "Nb": {"effective_coordination_number": 5.56, "oxygen_bond_angstrom": 1.989, "share_of_its_oxygens_on_Si": 0.0, "share_of_its_oxygens_on_Hf": 0.91}}, "Si_O_Si_bridges": 47, "oxygens_on_one_Si": 2, "O_O_bonds": 0}, "structure_from_the_learned_potentials": {"cell_angstrom": [10.5, 10.5, 29.0], "elements": "O Si Si O O Si Si O O Si O O Si O O O O O Si O O O O O O O O O Si O O Si O O O Si Si O O O Si O O O Si O O Si O O Si Si Si O Si O O O O Si O O Si Si Si O Si Si O O O O O O Hf O Hf Hf O O O O Hf Hf O Hf O O O O O O Hf Hf O O Hf Hf O O Hf O O Hf Hf O O O O Hf Hf O O Hf O O Hf O O O O O Hf O O Hf O Hf O Hf O O O O Hf O O O Hf O O O O Hf Ge O Nb O O Ge O O Nb O O O O O Nb O O Ge O Ge O Nb O O O O", "tags": "01110100000101101000111101010101000000001111011110100011100101011101100111221122212122111222121122112212222111121121112212121211122222121122112111111111111111111111111111", "positions_angstrom": [[0.079, 10.281, 7.469], [7.733, 2.989, 11.329], [6.875, 5.592, 10.526], [1.355, 3.691, 9.713], [1.404, 2.57, 7.265], [6.631, 3.203, 8.85], [5.028, 10.358, 6.833], [2.867, 2.865, 5.155], [10.083, 4.404, 7.489], [9.795, 4.608, 5.877], [2.537, 8.238, 8.237], [7.93, 2.823, 9.727], [1.362, 2.436, 5.644], [9.075, 8.231, 11.316], [4.708, 0.279, 10.88], [9.0, 10.304, 5.31], [7.7, 6.773, 9.8], [5.268, 10.115, 8.412], [1.043, 3.939, 8.065], [8.203, 4.44, 5.526], [8.671, 9.1, 8.844], [2.173, 0.504, 13.775], [1.137, 1.586, 11.112], [0.628, 9.116, 9.895], [4.459, 1.349, 6.53], [10.152, 10.366, 12.158], [0.972, 0.906, 5.253], [4.316, 8.217, 10.198], [0.024, 10.211, 5.831], [0.552, 5.595, 12.493], [4.045, 9.175, 6.3], [4.995, 1.866, 10.757], [6.815, 3.069, 7.309], [0.403, 8.743, 5.31], [2.076, 5.134, 7.67], [9.358, 0.05, 8.521], [3.682, 5.298, 7.892], [0.218, 3.483, 5.117], [10.279, 6.094, 5.427], [7.656, 1.917, 5.19], [4.204, 6.658, 10.671], [9.686, 9.072, 18.231], [8.152, 5.681, 18.981], [3.605, 2.668, 10.908], [0.621, 7.326, 6.05], [3.857, 5.627, 9.466], [6.256, 2.357, 11.714], [5.22, 9.548, 9.95], [6.698, 9.161, 10.486], [2.228, 7.192, 5.84], [0.001, 8.976, 11.43], [4.264, 2.882, 6.001], [7.805, 0.562, 6.055], [8.265, 0.832, 7.6], [10.092, 1.224, 11.3], [5.447, 2.198, 9.247], [6.316, 4.726, 9.276], [6.435, 10.212, 6.051], [4.238, 3.925, 7.258], [1.452, 6.655, 11.673], [4.31, 6.599, 7.138], [1.121, 6.662, 10.056], [3.308, 7.849, 6.848], [2.018, 2.92, 11.048], [1.104, 7.865, 8.928], [9.599, 0.912, 9.81], [7.058, 3.302, 5.738], [8.02, 8.325, 10.097], [3.051, 6.45, 11.794], [5.545, 3.432, 5.121], [0.199, 7.421, 7.635], [9.039, 2.269, 11.982], [9.134, 0.916, 16.402], [7.212, 7.65, 19.744], [4.229, 3.87, 22.358], [0.347, 3.873, 23.832], [8.462, 0.285, 18.208], [1.827, 7.084, 16.728], [5.644, 5.625, 21.875], [3.115, 5.62, 22.07], [2.789, 0.369, 23.88], [7.009, 0.235, 19.86], [6.893, 2.119, 23.458], [5.792, 9.111, 19.798], [8.366, 5.62, 22.07], [6.894, 9.118, 23.458], [1.303, 2.577, 15.356], [3.816, 3.771, 16.658], [8.822, 4.26, 16.831], [8.038, 7.368, 23.882], [5.598, 3.873, 23.83], [5.642, 2.123, 21.872], [7.779, 5.148, 15.352], [1.644, 9.118, 23.459], [7.51, 2.102, 18.333], [1.811, 4.0, 19.853], [1.643, 5.619, 23.46], [4.23, 7.37, 22.359], [6.961, 3.813, 20.106], [4.446, 9.282, 14.591], [1.643, 2.119, 23.458], [0.348, 0.373, 23.831], [4.636, 9.498, 18.222], [9.481, 3.87, 22.358], [9.48, 7.372, 22.358], [0.347, 7.374, 23.834], [0.393, 2.124, 21.874], [1.194, 5.868, 15.322], [9.764, 0.501, 19.962], [0.866, 5.901, 19.725], [6.214, 5.771, 19.903], [3.116, 9.119, 22.07], [4.148, 7.411, 16.636], [5.342, 9.466, 16.349], [8.039, 0.369, 23.88], [9.85, 3.826, 20.286], [9.972, 2.637, 16.057], [4.435, 3.792, 20.128], [2.788, 7.367, 23.882], [3.115, 2.122, 22.069], [8.996, 6.449, 14.457], [8.365, 9.12, 22.07], [0.776, 2.195, 19.791], [2.789, 3.869, 23.883], [9.75, 7.406, 20.178], [9.479, 0.371, 22.357], [1.998, 9.27, 18.148], [5.975, 2.03, 19.756], [4.41, 0.406, 20.2], [4.229, 0.371, 22.357], [5.597, 0.374, 23.831], [0.394, 5.624, 21.875], [8.366, 2.121, 22.068], [5.597, 7.373, 23.833], [0.642, 9.091, 19.745], [0.394, 9.123, 21.874], [4.096, 2.357, 14.406], [2.456, 5.619, 18.14], [6.894, 5.619, 23.459], [5.644, 9.123, 21.875], [1.826, 7.49, 20.134], [9.525, 3.967, 14.445], [8.039, 3.869, 23.882], [8.562, 3.738, 18.78], [10.438, 5.501, 14.142], [6.096, 0.718, 16.069], [3.379, 3.919, 18.504], [5.619, 6.224, 11.32], [4.794, 7.316, 20.259], [2.374, 2.256, 14.026], [5.273, 5.271, 18.154], [7.683, 4.614, 11.574], [5.126, 2.389, 16.014], [4.827, 2.029, 18.1], [1.068, 8.122, 12.277], [5.824, 5.673, 15.073], [1.809, 0.347, 20.031], [10.256, 2.587, 18.097], [8.54, 7.493, 18.314], [0.06, 6.692, 17.88], [1.951, 3.333, 12.67], [5.388, 6.202, 16.647], [7.275, 6.699, 16.837], [2.836, 9.892, 14.951], [2.385, 2.112, 18.397], [3.128, 0.273, 18.552], [6.608, 3.322, 15.594], [1.777, 8.628, 15.47], [3.471, 0.274, 16.445], [7.215, 9.137, 17.691]]}, "structure_after_r2SCAN": {"cell_angstrom": [10.5, 10.5, 29.0], "elements": "O Si Si O O Si Si O O Si O O Si O O O O O Si O O O O O O O O O Si O O Si O O O Si Si O O O Si O O O Si O O Si O O Si Si Si O Si O O O O Si O O Si Si Si O Si Si O O O O O O Hf O Hf Hf O O O O Hf Hf O Hf O O O O O O Hf Hf O O Hf Hf O O Hf O O Hf Hf O O O O Hf Hf O O Hf O O Hf O O O O O Hf O O Hf O Hf O Hf O O O O Hf O O O Hf O O O O Hf Ge O Nb O O Ge O O Nb O O O O O Nb O O Ge O Ge O Nb O O O O", "tags": "01110100000101101000111101010101000000001111011110100011100101011101100111221122212122111222121122112212222111121121112212121211122222121122112111111111111111111111111111", "positions_angstrom": [[0.079, 10.281, 7.469], [7.662, 3.002, 11.343], [6.867, 5.609, 10.506], [1.317, 3.737, 9.674], [1.404, 2.57, 7.265], [6.588, 3.213, 8.845], [5.028, 10.358, 6.833], [2.867, 2.865, 5.155], [10.083, 4.404, 7.489], [9.795, 4.608, 5.877], [2.537, 8.238, 8.237], [7.857, 2.793, 9.746], [1.362, 2.436, 5.644], [9.107, 8.28, 11.296], [4.695, 0.281, 10.869], [9.0, 10.304, 5.31], [7.706, 6.794, 9.816], [5.268, 10.115, 8.412], [1.043, 3.939, 8.065], [8.203, 4.44, 5.526], [8.662, 9.105, 8.834], [1.934, 1.234, 13.773], [1.061, 1.739, 11.196], [0.618, 9.18, 9.851], [4.459, 1.349, 6.53], [10.148, 10.421, 12.156], [0.972, 0.906, 5.253], [4.333, 8.215, 10.167], [0.024, 10.211, 5.831], [0.403, 5.834, 12.37], [4.045, 9.175, 6.3], [4.934, 1.876, 10.755], [6.815, 3.069, 7.309], [0.403, 8.743, 5.31], [2.076, 5.134, 7.67], [9.358, 0.05, 8.521], [3.682, 5.298, 7.892], [0.218, 3.483, 5.117], [10.279, 6.094, 5.427], [7.656, 1.917, 5.19], [4.205, 6.668, 10.661], [9.554, 10.019, 18.121], [8.006, 6.645, 18.798], [3.531, 2.637, 10.929], [0.621, 7.326, 6.05], [3.854, 5.617, 9.472], [6.181, 2.382, 11.722], [5.225, 9.556, 9.947], [6.704, 9.182, 10.492], [2.228, 7.192, 5.84], [0.016, 9.059, 11.398], [4.264, 2.882, 6.001], [7.805, 0.562, 6.055], [8.265, 0.832, 7.6], [10.044, 1.284, 11.316], [5.373, 2.247, 9.248], [6.326, 4.755, 9.241], [6.435, 10.212, 6.051], [4.238, 3.925, 7.258], [1.472, 6.774, 11.617], [4.31, 6.599, 7.138], [1.151, 6.728, 10.017], [3.308, 7.849, 6.848], [1.972, 3.033, 11.004], [1.096, 7.916, 8.902], [9.603, 0.93, 9.81], [7.058, 3.302, 5.738], [8.024, 8.346, 10.101], [3.05, 6.503, 11.788], [5.545, 3.432, 5.121], [0.199, 7.421, 7.635], [8.954, 2.28, 12.008], [8.944, 1.772, 16.267], [7.131, 8.617, 19.651], [4.154, 4.87, 22.207], [0.272, 4.872, 23.681], [8.352, 1.253, 18.124], [1.587, 7.742, 16.48], [5.569, 6.624, 21.724], [3.039, 6.619, 21.919], [2.714, 1.368, 23.729], [6.908, 1.221, 19.73], [6.817, 3.118, 23.307], [5.701, 10.084, 19.65], [8.291, 6.62, 21.919], [6.818, 10.118, 23.307], [1.116, 3.443, 15.206], [3.678, 4.739, 16.465], [8.697, 5.173, 16.672], [7.963, 8.368, 23.731], [5.522, 4.872, 23.679], [5.566, 3.122, 21.722], [7.61, 5.992, 15.183], [1.568, 10.117, 23.308], [7.389, 3.08, 18.196], [1.76, 4.957, 19.71], [1.568, 6.618, 23.309], [4.155, 8.37, 22.208], [6.895, 4.791, 19.988], [4.308, 10.181, 14.488], [1.568, 3.119, 23.307], [0.272, 1.372, 23.68], [4.506, 10.464, 18.105], [9.405, 4.869, 22.207], [9.404, 8.371, 22.207], [0.272, 8.374, 23.683], [0.317, 3.123, 21.723], [0.967, 6.503, 15.116], [9.661, 1.464, 19.852], [0.779, 6.864, 19.579], [6.096, 6.724, 19.747], [3.04, 10.118, 21.919], [4.082, 8.369, 16.514], [5.217, 10.377, 16.238], [7.964, 1.368, 23.73], [9.788, 4.855, 20.113], [9.784, 3.469, 15.931], [4.374, 4.813, 19.984], [2.713, 8.366, 23.732], [3.04, 3.121, 21.918], [8.862, 7.164, 14.163], [8.29, 10.12, 21.919], [0.687, 3.175, 19.646], [2.714, 4.868, 23.732], [9.67, 8.349, 20.015], [9.404, 1.37, 22.206], [1.837, 10.336, 18.037], [5.885, 3.028, 19.618], [4.321, 1.406, 20.053], [4.153, 1.37, 22.206], [5.522, 1.374, 23.68], [0.319, 6.624, 21.724], [8.29, 3.12, 21.917], [5.521, 8.373, 23.682], [0.542, 10.076, 19.614], [0.318, 10.123, 21.723], [3.934, 3.141, 14.304], [2.338, 6.524, 17.955], [6.819, 6.618, 23.308], [5.569, 10.122, 21.724], [1.73, 8.465, 19.945], [9.216, 4.632, 14.285], [7.964, 4.868, 23.731], [8.463, 4.71, 18.634], [10.219, 6.084, 13.941], [5.922, 1.658, 16.036], [3.304, 4.833, 18.347], [5.613, 6.224, 11.316], [4.706, 8.299, 20.098], [2.218, 2.964, 13.96], [5.181, 6.205, 17.988], [7.652, 4.626, 11.555], [4.979, 3.325, 15.877], [4.701, 3.106, 17.974], [1.142, 8.257, 12.22], [5.686, 6.585, 14.912], [1.714, 1.357, 19.949], [10.093, 3.457, 17.976], [8.389, 8.459, 18.178], [-0.076, 7.584, 17.69], [1.886, 3.788, 12.446], [5.296, 7.152, 16.485], [7.167, 7.666, 16.647], [2.68, 10.664, 14.917], [2.256, 3.078, 18.22], [3.0, 1.235, 18.427], [6.471, 4.21, 15.396], [1.626, 9.385, 15.394], [3.296, 1.169, 16.334], [7.076, 10.077, 17.612]]}, "run_times": ["melt and quench of 2 cells with the learned potential PET-MAD, 64 runs (170 atoms): 2,487 to 5,472 s each on 4 vCPUs (AMD EPYC, Intel Xeon).", "r²SCAN relaxation, 128 runs (170 atoms): 121 to 1,749 s each on 16 vCPUs (AMD EPYC, Intel Xeon).", "HSE06 single point, 4 runs (170 atoms): 461 to 986 s each on 16 vCPUs (AMD EPYC, Intel Xeon)."]}